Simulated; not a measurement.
{"formula": "Ba6Sb2PI3", "space_group": "C2/m", "property": "electric field gradients and quadrupole couplings", "method": {"name": "r²SCAN+rVV10", "program": "dft", "known_error": "In our tests on 74 crystals, 83 quadrupole couplings of various elements lay typically 10% from the measured ones, and within 25% four times in five, though small ones can be far off."}, "notes": ["The gradients are for atoms at rest. Vzz is the tensor's principal value of largest size. A coupling is the size of eQVzz/h, for the isotope's tabulated quadrupole moment Q (Stone, IAEA, INDC(NDS)-0833, 2021). A site's number counts its element's sites in the structure's order.", "Spin–orbit coupling is left out, which can move the gradients at and beside Sb and I. In our tests it moved some heavy elements' by next to nothing, and Bi's in Bi₂Se₃ by over half.", "The remaining notes are on the crystal's structure and ground state.", "Without spin–orbit coupling, a narrow gap in r²SCAN+rVV10 of a compound of Sb, Te, Hg or Tl can be too wide as well as too narrow."], "caution": "Some of these results are doubtful; see the notes after them.", "values": {"sites": {"Ba1": {"Vzz_1e21_V_per_m2": 3.89, "asymmetry": 0.08, "isotope": "137Ba", "quadrupole_coupling_size_MHz": 22.2, "highest_NQR_line_MHz": 11.1}, "Ba2": {"Vzz_1e21_V_per_m2": 3.52, "asymmetry": 0.08, "isotope": "137Ba", "quadrupole_coupling_size_MHz": 20.1, "highest_NQR_line_MHz": 10.1}, "Sb": {"Vzz_1e21_V_per_m2": 4.71, "asymmetry": 0.0, "isotope": "121Sb", "quadrupole_coupling_size_MHz": 61.8, "highest_NQR_line_MHz": 18.5}, "P": {"Vzz_1e21_V_per_m2": 1.21, "asymmetry": 0.01}, "I1": {"Vzz_1e21_V_per_m2": 3.63, "asymmetry": 0.48, "Vzz_axis": "at 57° to its shortest bond (to Ba)", "isotope": "127I", "quadrupole_coupling_size_MHz": 60.3, "highest_NQR_line_MHz": 17.4}, "I2": {"Vzz_1e21_V_per_m2": -2.52, "asymmetry": 0.82, "Vzz_axis": "at 65° to its shortest bond (to Ba)", "isotope": "127I", "quadrupole_coupling_size_MHz": 41.9, "highest_NQR_line_MHz": 11.4}}}, "structure": {"cell": {"a": 8.563, "b": 14.824, "c": 8.701, "beta": 109.18}, "sites": [["Ba", "4i", 0.246, 0, 0.788], ["Ba", "8j", 0.2293, 0.1586, 0.212], ["Sb", "4g", 0, 0.3335, 0], ["P", "2a", 0, 0, 0], ["I", "2d", 0, 0.5, 0.5], ["I", "4h", 0, 0.1694, 0.5]], "relaxed_in": "r²SCAN+rVV10", "starting_structure": "a calculated one from the Alexandria database"}, "ground_state": {"method": "r²SCAN+rVV10", "program": "dft", "energy_above_hull_meV_per_atom": 6, "magnetic_order": "none"}, "notes_on_the_results": {"notes": ["By Löwdin's projections, I1's p orbital along the axis of Vzz holds 1.78 electrons, and the two across it 1.79 each on average; I2's p orbital along the axis of Vzz holds 1.78 electrons, and the two across it 1.79 each on average. These counts move charge from anions to cations, so they compare only between sites with like neighbours, and to about 0.03 electron. In our tests an imbalance of under 0.2 electron followed the gradient poorly.", "Where the asymmetry is near 1, Vzz's sign and axis say little."]}, "run_times": {"this_property": ["r²SCAN+rVV10 single point with electric field gradients (12 atoms, 84 k-points): 6 s on 16 vCPUs (AMD EPYC).", "r²SCAN+rVV10 single point (12 atoms, 84 k-points): 10 s on 16 vCPUs (AMD EPYC).", "Together these used 4.3 vCPU-minutes."]}}